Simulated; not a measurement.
{"formula": "YWN3", "space_group": "R3c", "property": "effective masses", "method": {"name": "r²SCAN without spin–orbit coupling or phonons, as the bare bands' conductivity masses, averaged over each edge's carriers at 300 K", "program": "The DFT code and BoltzTraP2 26.3.1", "known_error": "In our tests against HSE06 with spin–orbit coupling, r²SCAN's mean masses were 8% off for the electrons of 12 semiconductors and 13% off for the holes of nine, which were mostly too light."}, "notes": ["A carrier's mass is the harmonic mean over directions.", "The distance to the next band is the least at one k-point, among the states within 0.1 eV of the edge.", "Spin–orbit coupling on its heavy atoms can change the masses markedly.", "Coordinates of k are in the reciprocal axes of the conventional cell.", "The remaining notes are on the crystal's structure and ground state.", "The gap in r²SCAN is typically 20 to 30% too narrow, by our tests.", "With spin–orbit coupling a gap in r²SCAN is usually too narrow, so it needn't be nearer the real one than the gap without."], "caution": "The crystal's structure or ground state is in some doubt; see the notes after the results.", "structure": {"cell": {"a": 5.544, "c": 13.78}, "sites": [["Y", "6a", 0, 0, 0], ["W", "6a", 0, 0, 0.2412], ["N", "18b", 0.0857, 0.3364, 0.3018]], "relaxed_in": "r²SCAN", "starting_structure": "a calculated one from the Materials Project"}, "values": {"electron_mass_mₑ": 0.68, "electron_masses_by_direction_mₑ": {"in the ab plane": 0.68, "along c": 0.69}, "electron_density_of_states_mass_mₑ": 4.4, "effective_density_of_conduction_states_at_300_K_per_cm3": 2.3e+20, "conduction_bottom_at": "near k = (0.34, 0.34, 0)", "distance_to_the_next_conduction_band_eV": 0.23, "hole_mass_mₑ": 1.5, "hole_masses_by_direction_mₑ": {"in the ab plane": 1.5, "along c": 1.5}, "hole_density_of_states_mass_mₑ": 4.9, "effective_density_of_valence_states_at_300_K_per_cm3": 2.7e+20, "valence_top_at": "near k = (0.14, 0.43, 1)", "distance_to_the_next_valence_band_eV": 0.38}, "ground_state": {"method": "r²SCAN", "program": "dft", "energy_above_hull_meV_per_atom": 46, "magnetic_order": "none"}, "notes_on_the_results": {"notes": ["The remaining notes are on the crystal's structure and ground state.", "The crystal lies 46 meV per atom above another structure of this formula, one from our own calculations in space group Pnma."]}, "run_times": {"this_property": ["r²SCAN single point with band energies, 2 runs (10 atoms, 4×4×4 k-mesh): 7 s (bands at 49 k-points) and 8 s (bands at 2 k-points) on 4 vCPUs (AMD EPYC).", "r²SCAN single point with band energies, 5 runs (10 atoms, 4×4×4 k-mesh): from 8 s (bands at 277 k-points) to 15 s (bands at 320 k-points) on 16 vCPUs (AMD EPYC), summing to 56 s.", "BoltzTraP2, band interpolation and Boltzmann transport (10 atoms, 5 bands, 809 irreducible k-points): 44 s on 4 vCPUs (Intel Xeon).", "Together these used 19 vCPU-minutes."]}}